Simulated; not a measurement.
{"material": "amorphous SiO₂/largely crystalline HfO₂ with an oxide layer of 75% Sn and 25% Nd", "family": "dipole layers between amorphous silica and largely crystalline hafnia", "design": {"dopant": "Sn", "codopant": "Nd", "share": 25}, "added_cations_1e14_per_cm2": {"Nd": 1.81, "Sn": 5.44}, "method": "Learned potentials made this structure. NEP89 quenched the two films, and PET-MAD relaxed them, and then, with every mass set to 25 u, melted the middle of the stack at 5000 K, held it at 3200 K for 4.5 ps, cooled it to 1400 K in 9 ps and then to 100 K, and relaxed it. r²SCAN in our DFT code at 500 eV (PAW, Γ point, dipole correction) then relaxed it for up to 12 steps, towards 0.12 eV/Å. Atoms tagged 0 stayed where the potentials put them, and those tagged 2 moved as one body. The undoped stacks' and crystalline oxides' values were calculated beforehand in our DFT code, with the same PAW files. A threshold shift is the vacuum step of a blank, which is the same stack with a layer of HfO₂, less this stack's. The learned potential is poor for open 4f shells, so it melted La in place of Nd, and only the DFT relaxation tells the two apart. There Nd is trivalent, with its 4f electrons held in the core, so their levels are left out of the gap.", "check_against_measurements": "This method missed its check: for six elements, differences between mean shifts were 0.32 V off, where 0.25 was allowed and predicting no change gives 0.44. That supports a large change's direction, and not its size. The other quantities are unchecked. No measured shift was compared for Nd. No measured shift was compared for Sn.", "limits": "There is no silicon channel, gate metal or fixed charge, and the layer was put at the interface by hand. The potentials have no explicit long-range electrostatics. PET-MAD's energies favour large dipoles more than r²SCAN's do, so it probably exaggerates differences between layers. The slab's free faces can set its gap. The melt's height is fixed by an assumed volume for each oxide, which the added thickness mostly repeats.", "note": "This is one small glass. Its step scatters from glass to glass by 0.6 to 1.2 V, depending on the layer, so only the mean of many is a prediction. A state's shares are as our DFT code divides it among the atoms, and another division would give other shares.", "caution": "Some of these results are doubtful; see the notes after them.", "zero_of_the_shifts": "The blank only adds HfO₂ to HfO₂, which should shift nothing, yet its vacuum step lies 0.26 ± 0.05 V from that of the stack with no layer, for an unknown cause. So the zero of these shifts is unsure by about that much, and those from the blank were mostly more negative than the measured ones. This layer's mean shift is negative from the blank and positive from the stack with no layer, so the calculation doesn't show which way it moves a threshold.", "threshold_shift_of_all_cells_V": {"mean": -0.174, "standard_error": 0.07, "cells": 122, "mean_from_the_stack_with_no_layer": 0.072}, "r2SCAN": {"vacuum_step_hafnia_less_silica_eV": -2.118, "slab_gap_eV": 3.069, "highest_filled_state_shares": {"O": 0.97, "Si": 0.03, "Hf": 0.0, "Sn": 0.0, "Nd": 0.0}, "lowest_empty_state_shares": {"O": 0.59, "Si": 0.01, "Hf": 0.08, "Sn": 0.31, "Nd": 0.01}, "threshold_shift_V": 1.12, "largest_force_left_eV_per_angstrom": 0.069, "dopants": {"Nd": {"effective_coordination_number": 5.31, "oxygen_bond_angstrom": 2.396, "share_of_its_oxygens_on_Si": 0.42, "share_of_its_oxygens_on_Hf": 0.42}, "Sn": {"effective_coordination_number": 5.12, "oxygen_bond_angstrom": 2.04, "share_of_its_oxygens_on_Si": 0.31, "share_of_its_oxygens_on_Hf": 0.54}}, "Si_O_Si_bridges": 43, "oxygens_on_one_Si": 10, "O_O_bonds": 0}, "structure_from_the_learned_potentials": {"cell_angstrom": [10.5, 10.5, 29.0], "elements": "O O Si Si Si Si O Si O O O Si O O O O O O O O Si Si Si Si O O O O O O O Si O O O O O O Si O Si O O O Si Si Si Si O O Si Si Si O O O Si O O O O O O Si Si Si O O O O O O Hf O O O Hf O Hf O O Hf Hf O Hf O O O O Hf O Hf Hf O O O O O O O O O O O O O O O O Hf O O Hf Hf O Hf O O O O Hf Hf Hf O Hf Hf Hf Hf O O O O O O Hf O O O O Hf Hf O O Hf Sn Sn O O Sn O O O O O O O O Sn Nd O Sn O Nd O O Sn O", "tags": "01000011111001110101001001000010001001101101101111101111101100010011000011211122222122212221112211222121211111121222211212121221121122211211212111111111111111111111111", "positions_angstrom": [[1.488, 1.186, 6.804], [3.8, 1.52, 9.701], [5.208, 3.607, 6.148], [2.001, 6.512, 8.369], [0.108, 1.765, 7.499], [2.524, 10.424, 6.578], [0.381, 5.649, 11.118], [9.321, 10.004, 12.048], [4.07, 3.51, 11.304], [8.954, 9.374, 10.618], [5.945, 9.53, 12.596], [10.142, 4.735, 7.799], [2.964, 9.984, 8.097], [6.604, 8.329, 10.223], [4.375, 9.571, 10.183], [9.073, 2.514, 16.156], [0.076, 7.246, 5.005], [4.449, 1.24, 12.383], [6.92, 10.474, 6.017], [6.653, 7.559, 15.037], [5.449, 0.636, 6.351], [6.545, 5.991, 6.29], [4.328, 5.084, 11.322], [3.738, 6.014, 6.013], [5.057, 3.62, 7.765], [6.625, 3.954, 9.894], [7.717, 6.801, 5.534], [5.443, 2.107, 5.672], [2.614, 6.814, 5.181], [1.752, 9.341, 5.647], [2.196, 7.106, 9.823], [5.653, 4.68, 8.828], [9.348, 0.839, 6.99], [1.266, 7.563, 7.373], [6.883, 0.423, 10.462], [9.539, 5.99, 6.978], [3.376, 6.123, 7.598], [1.491, 7.827, 12.145], [9.716, 4.585, 10.753], [9.103, 8.836, 6.12], [5.369, 8.772, 11.177], [0.323, 1.627, 9.144], [10.342, 3.314, 7.018], [8.382, 0.431, 12.987], [6.956, 4.233, 11.478], [9.23, 7.217, 5.934], [3.605, 2.003, 11.233], [2.421, 9.56, 15.381], [4.568, 5.474, 9.759], [9.312, 4.512, 9.172], [0.517, 1.79, 10.773], [4.172, 0.146, 8.976], [1.739, 6.52, 11.256], [7.121, 2.874, 12.273], [8.387, 5.015, 11.56], [1.304, 9.283, 14.256], [0.589, 8.068, 13.447], [7.96, 9.428, 8.214], [1.995, 1.955, 11.397], [10.178, 3.098, 11.219], [6.523, 4.466, 5.722], [3.907, 4.44, 5.586], [3.986, 0.092, 5.831], [7.566, 9.6, 9.804], [1.427, 7.761, 5.756], [8.323, 10.082, 6.788], [5.772, 5.199, 12.092], [2.924, 5.641, 11.899], [5.176, 6.732, 5.823], [1.083, 5.178, 8.409], [6.45, 5.825, 7.941], [5.37, 0.556, 7.97], [9.185, 9.262, 17.809], [7.154, 2.699, 17.834], [7.499, 4.17, 22.173], [2.139, 7.911, 19.67], [5.781, 4.216, 18.495], [9.187, 5.616, 20.446], [7.5, 7.95, 23.552], [0.505, 6.704, 21.97], [4.0, 4.175, 22.182], [5.75, 5.286, 22.456], [3.998, 7.953, 23.558], [0.343, 5.236, 18.405], [5.75, 0.042, 22.464], [0.5, 4.174, 22.182], [9.25, 1.405, 23.944], [5.715, 0.257, 20.239], [2.249, 1.409, 23.952], [4.0, 2.705, 23.576], [5.75, 1.407, 23.942], [0.393, 6.588, 19.897], [9.261, 3.754, 17.77], [0.658, 2.748, 17.976], [2.25, 9.102, 23.989], [2.25, 3.854, 23.995], [4.069, 2.927, 17.995], [3.884, 5.407, 18.469], [9.246, 3.85, 23.994], [0.503, 9.428, 22.172], [3.992, 1.456, 21.989], [2.215, 0.264, 20.277], [2.248, 6.659, 23.935], [2.263, 2.751, 19.974], [7.498, 1.452, 21.987], [5.763, 2.782, 20.008], [2.267, 5.175, 16.548], [5.793, 5.507, 20.179], [7.66, 0.011, 18.521], [5.779, 9.49, 18.558], [9.416, 7.954, 19.474], [3.988, 6.704, 21.972], [7.714, 6.649, 16.438], [0.502, 7.952, 23.557], [5.752, 9.098, 23.984], [2.25, 0.048, 22.47], [7.5, 9.424, 22.166], [5.771, 8.034, 20.103], [9.229, 5.153, 16.13], [3.998, 9.429, 22.172], [2.266, 9.495, 18.514], [0.5, 2.705, 23.576], [4.012, 1.666, 19.818], [9.251, 6.655, 23.924], [0.443, 1.491, 19.771], [9.25, 5.285, 22.456], [2.249, 5.292, 22.461], [4.043, 6.882, 19.893], [7.723, 5.323, 18.314], [5.753, 3.851, 23.995], [9.002, 10.413, 16.102], [0.425, 10.328, 18.38], [5.748, 6.658, 23.922], [0.501, 1.457, 21.989], [7.5, 2.703, 23.572], [2.23, 5.496, 20.331], [9.283, 0.42, 20.431], [9.248, 9.095, 23.982], [2.113, 0.63, 15.764], [7.548, 1.547, 19.865], [9.251, 0.042, 22.465], [3.973, 9.632, 14.856], [7.498, 6.698, 21.968], [7.574, 6.817, 19.815], [3.974, 6.413, 16.614], [0.59, 5.153, 15.372], [6.321, 1.54, 14.631], [7.215, 7.982, 17.992], [7.508, 1.218, 16.254], [0.062, 0.526, 11.718], [0.839, 3.404, 14.603], [5.889, 0.111, 16.785], [0.431, 6.708, 14.257], [5.749, 5.437, 16.713], [9.355, 7.751, 16.606], [4.631, 7.613, 12.039], [4.283, 7.956, 18.02], [2.144, 4.149, 18.496], [0.016, 1.357, 14.669], [3.918, 0.16, 18.348], [5.106, 8.137, 13.943], [9.705, 8.753, 13.01], [4.296, 1.468, 15.864], [3.736, 6.936, 14.77], [2.137, 8.639, 16.676], [6.497, 1.042, 12.499], [9.172, 2.767, 19.586]]}, "structure_after_r2SCAN": {"cell_angstrom": [10.5, 10.5, 29.0], "elements": "O O Si Si Si Si O Si O O O Si O O O O O O O O Si Si Si Si O O O O O O O Si O O O O O O Si O Si O O O Si Si Si Si O O Si Si Si O O O Si O O O O O O Si Si Si O O O O O O Hf O O O Hf O Hf O O Hf Hf O Hf O O O O Hf O Hf Hf O O O O O O O O O O O O O O O O Hf O O Hf Hf O Hf O O O O Hf Hf Hf O Hf Hf Hf Hf O O O O O O Hf O O O O Hf Hf O O Hf Sn Sn O O Sn O O O O O O O O Sn Nd O Sn O Nd O O Sn O", "tags": "01000011111001110101001001000010001001101101101111101111101100010011000011211122222122212221112211222121211111121222211212121221121122211211212111111111111111111111111", "positions_angstrom": [[1.488, 1.186, 6.804], [3.787, 1.504, 9.718], [5.208, 3.607, 6.148], [2.001, 6.512, 8.369], [0.108, 1.765, 7.499], [2.524, 10.424, 6.578], [0.353, 5.595, 11.111], [9.285, 9.978, 11.968], [4.112, 3.46, 11.362], [8.981, 9.499, 10.484], [5.868, 9.429, 12.528], [10.142, 4.735, 7.799], [2.964, 9.984, 8.097], [6.654, 8.297, 10.194], [4.389, 9.525, 10.122], [8.919, 2.24, 15.869], [0.076, 7.246, 5.005], [4.356, 1.158, 12.382], [6.92, 10.474, 6.017], [6.502, 7.343, 14.808], [5.449, 0.636, 6.351], [6.545, 5.991, 6.29], [4.32, 5.051, 11.33], [3.738, 6.014, 6.013], [5.057, 3.62, 7.765], [6.627, 3.948, 9.888], [7.717, 6.801, 5.534], [5.443, 2.107, 5.672], [2.614, 6.814, 5.181], [1.752, 9.341, 5.647], [2.2, 7.074, 9.832], [5.653, 4.68, 8.828], [9.348, 0.839, 6.99], [1.266, 7.563, 7.373], [6.809, 0.4, 10.428], [9.539, 5.99, 6.978], [3.376, 6.123, 7.598], [1.465, 7.753, 12.122], [9.675, 4.55, 10.74], [9.103, 8.836, 6.12], [5.362, 8.689, 11.083], [0.312, 1.602, 9.146], [10.342, 3.314, 7.018], [8.338, 0.371, 12.931], [6.932, 4.192, 11.477], [9.23, 7.217, 5.934], [3.563, 1.987, 11.24], [2.213, 9.425, 15.153], [4.55, 5.43, 9.768], [9.293, 4.51, 9.161], [0.485, 1.776, 10.767], [4.172, 0.146, 8.976], [1.724, 6.444, 11.235], [7.057, 2.81, 12.238], [8.363, 4.969, 11.583], [1.01, 9.236, 14.102], [0.405, 7.95, 13.302], [7.96, 9.428, 8.214], [1.954, 1.995, 11.38], [10.098, 3.05, 11.197], [6.523, 4.466, 5.722], [3.907, 4.44, 5.586], [3.986, 0.092, 5.831], [7.543, 9.608, 9.762], [1.427, 7.761, 5.756], [8.323, 10.082, 6.788], [5.763, 5.167, 12.109], [2.882, 5.543, 11.89], [5.176, 6.732, 5.823], [1.083, 5.178, 8.409], [6.45, 5.825, 7.941], [5.37, 0.556, 7.97], [9.032, 8.968, 17.513], [7.002, 2.359, 17.539], [7.327, 3.84, 21.82], [1.979, 7.576, 19.342], [5.635, 3.885, 18.163], [9.027, 5.281, 20.089], [7.328, 7.621, 23.198], [0.333, 6.375, 21.617], [3.828, 3.846, 21.829], [5.578, 4.957, 22.103], [3.826, 7.624, 23.204], [0.184, 4.956, 18.027], [5.578, -0.287, 22.111], [0.328, 3.845, 21.829], [9.078, 1.076, 23.591], [5.547, -0.061, 19.896], [2.077, 1.08, 23.599], [3.828, 2.376, 23.222], [5.578, 1.078, 23.589], [0.217, 6.281, 19.551], [9.108, 3.48, 17.446], [0.502, 2.462, 17.653], [2.078, 8.773, 23.635], [2.078, 3.525, 23.642], [3.966, 2.575, 17.621], [3.739, 5.043, 18.154], [9.074, 3.521, 23.64], [0.331, 9.099, 21.819], [3.82, 1.127, 21.636], [2.071, -0.047, 19.951], [2.076, 6.33, 23.582], [2.124, 2.428, 19.606], [7.326, 1.123, 21.634], [5.59, 2.475, 19.696], [2.123, 4.907, 16.231], [5.638, 5.189, 19.834], [7.478, -0.319, 18.208], [5.614, 9.163, 18.212], [9.247, 7.644, 19.178], [3.816, 6.375, 21.618], [7.561, 6.339, 16.125], [0.33, 7.623, 23.204], [5.58, 8.768, 23.63], [2.078, -0.282, 22.116], [7.328, 9.095, 21.812], [5.581, 7.72, 19.783], [9.052, 4.86, 15.786], [3.826, 9.1, 21.819], [2.109, 9.19, 18.234], [0.328, 2.376, 23.223], [3.863, 1.34, 19.472], [9.079, 6.326, 23.571], [0.268, 1.187, 19.426], [9.078, 4.956, 22.103], [2.077, 4.963, 22.108], [3.887, 6.552, 19.547], [7.562, 4.998, 17.983], [5.581, 3.522, 23.641], [8.906, 10.152, 15.852], [0.274, 10.026, 18.089], [5.576, 6.328, 23.569], [0.33, 1.128, 21.636], [7.328, 2.374, 23.219], [2.042, 5.151, 19.975], [9.113, 0.099, 20.079], [9.076, 8.766, 23.629], [1.976, 0.493, 15.557], [7.383, 1.233, 19.527], [9.079, -0.288, 22.112], [3.748, 9.44, 14.597], [7.326, 6.369, 21.615], [7.411, 6.498, 19.48], [3.844, 6.072, 16.29], [0.427, 4.945, 15.071], [6.195, 1.397, 14.453], [7.046, 7.648, 17.693], [7.387, 0.912, 15.976], [0.056, 0.516, 11.769], [0.716, 3.237, 14.277], [5.774, -0.243, 16.43], [0.257, 6.595, 14.116], [5.602, 5.109, 16.382], [9.195, 7.444, 16.34], [4.592, 7.49, 11.851], [4.114, 7.617, 17.68], [1.975, 3.854, 18.162], [-0.074, 1.178, 14.463], [3.771, -0.17, 18.008], [4.965, 7.983, 13.765], [9.538, 8.594, 12.779], [4.184, 1.187, 15.6], [3.616, 6.714, 14.498], [1.934, 8.435, 16.386], [6.419, 0.971, 12.408], [9.014, 2.443, 19.248]]}, "notes_on_the_results": {"known_limit": "Where our DFT code holds a lanthanide's 4f shell in the core, it uses pslibrary's PAW files with an added f projector. That projector was set by agreement with VASP, so a repeat in VASP isn't wholly independent. "}, "run_times": ["melt and quench of 2 cells with the learned potential PET-MAD, 64 runs (167 atoms): 2,183 to 5,127 s each on 4 vCPUs (AMD EPYC, Intel Xeon).", "r²SCAN relaxation in our DFT code, 128 runs (167 atoms): 126 to 1,354 s each on 16 vCPUs (AMD EPYC, Intel Xeon).", "HSE06 single point in our DFT code, 3 runs (167 atoms): 932 to 1,155 s each on 16 vCPUs (Intel Xeon)."]}